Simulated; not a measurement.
{"series": "Impurities in place of O in the middle of the oxide, in a stack of amorphous Ta₂O₅ between TiN(001) electrodes with 5.2 more O per nm², by the element", "what_changes": "the element", "about": "These values are gathered from the members' own records, and the series may have further members that aren't given here. A pair of members is compared in the methods that have both. The methods disagree on it if two put it in opposite orders, each by more than any stated margin, and it's otherwise too close to tell if one is within that margin. Signs are counted likewise. A percentage is null where the mean size is within the margin. Agreement between methods doesn't show that they're right.", "quantities": [{"quantity": "the formation energy at the electrode's Fermi level, with atoms from their elements, in eV", "methods_and_checks": ["Plane-wave PAW DFT, with waves that fade out about a cutoff of 510 eV and end at 561, a shifted 2×2×1 k-mesh and 0.2 eV of Gaussian smearing, extrapolated to none. The meta-GGA r²SCAN relaxed all the atoms, and so did the screened hybrid HSE06 for a defect that was put over 3.5 Å into the oxide. The other values, with the meta-GGA LAK's and the GGA PBEsol's, are single points on r²SCAN's structures. Each functional's last run had a search for lower electronic states, and a free spin unless a note says otherwise. A hybrid gives the oxide the widest gap of these, and is the least suited to the metal. Against 10 measured barriers for electrons, in stacks with stoichiometric interfaces, HSE06 was 1.34 eV off on average (42% of their size), mostly too low. That failed our check, as it did no better between like cases than predicting no change. Against 8 measured barriers for electrons, in stacks with oxidised interfaces, HSE06 was 0.80 eV off on average (25% of their size), mostly too low. That failed our check, as it did no better between like cases than predicting no change. A defect's shift of the barrier had the measured sign in 9 of 9 cases in HSE06, as a median over sites, though 7 of those medians were under 0.1 eV. No formation energy or size of a shift was checked. The cell is neutral, so any charge on the defect comes from the electrodes, whose Fermi level sets it. Every value is for this cell's 8.6 × 10¹³ defects per cm², with no correction to a lone defect. Inside the oxide that density favours smaller charges, lowers a positive defect's levels and raises a negative one's. No value has vibrations or temperature. The site lies 10.0 Å from the electrode's outer plane at interface 1, in the amorphous Ta₂O₅, where O140 had two Ta."], "members": [{"member": "F", "note": "Its charge state is +1 in HSE06, LAK and r²SCAN. In HSE06 the bonding also changed over 5 Å from the defect (O200–Ta254), which is particular to this model, and the bands' shifts include that dipole.", "HSE06": -0.42, "LAK": -0.47, "r²SCAN": -0.49}, {"member": "N", "note": "Its charge state is −1 in HSE06, LAK and r²SCAN.", "HSE06": 3.95, "LAK": 3.51, "r²SCAN": 3.94}], "agreement": {"margin": 0.05, "all methods": {"on_each_member's_sign": {"agree": 2, "disagree": 0}, "on_each_pair's_order": {"agree": 1, "disagree": 0}}, "LAK against HSE06": {"on_each_member's_sign": {"agree": 2, "disagree": 0}, "on_each_pair's_order": {"agree": 1, "disagree": 0}, "mean_difference": -0.245, "mean_absolute_difference_as_percent_of_the_mean_size": 11.2, "mean_absolute_difference_in_changes_between_members_as_percent_of_their_mean_size": 8.9}, "r²SCAN against HSE06": {"on_each_member's_sign": {"agree": 2, "disagree": 0}, "on_each_pair's_order": {"agree": 1, "disagree": 0}, "mean_difference": -0.04, "mean_absolute_difference_as_percent_of_the_mean_size": 1.8, "mean_absolute_difference_in_changes_between_members_as_percent_of_their_mean_size": 1.4}}}]}